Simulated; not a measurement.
{"formula": "CoGa3", "space_group": "P4_2/mnm", "property": "relaxed structure and ground state", "method": {"name": "vdW-DF-cx", "program": "VASP 6.6.1", "in_general": "The crystal is relaxed with density functional theory in VASP, a plane-wave PAW code, using vdW-DF-cx, a nonlocal van der Waals functional, with spin. DFT starts from a learned potential's guess (PET-MAD or PET-OMat) where that lies near the starting structure, and from the starting structure too where the guess goes far. A few collinear magnetic orders are tried wherever a moment survives, and the relaxation keeps the starting symmetry unless such an order lowers it. All this is at 0 K, for perfectly ordered crystals, without zero-point energy, spin–orbit coupling or a Hubbard U. VASP gives the energies, forces and stresses, and our own optimiser moves the atoms and the cell, with the stress corrected for the finite cutoff."}, "values": {"volume_Å3_per_atom": 15.31, "density_g_per_cm3": 7.27, "formation_energy_eV_per_atom": -0.273, "band_gap_eV": 0.0, "magnetic_order": "none"}, "structure": {"cell": {"a": 6.193, "c": 6.388}, "sites": [["Co", "4f", 0.1543, 0.1543, 0], ["Ga", "4c", 0, 0.5, 0], ["Ga", "8j", 0.3484, 0.3484, 0.2551]], "relaxed_in": "vdW-DF-cx", "starting_structure": "a measured one from the Crystallography Open Database", "before_relaxation": {"space_group": "P4_2/mnm", "cell": {"a": 6.23, "c": 6.431}, "sites": [["Co", "4f", 0.1538, 0.1538, 0], ["Ga", "4c", 0, 0.5, 0], ["Ga", "8j", 0.348, 0.348, 0.2546]]}}, "measured": ["Measured at an unlisted temperature: a = 6.230 Å and c = 6.431 Å (Journal of Solid State Chemistry 164, 100, 2002; COD 1536084). The relaxed volume is 1.8% smaller. In the measured cell, the relaxed fractional coordinates put every atom within 0.01 Å of its measured place."], "notes_on_the_results": {"notes": ["Relaxed CoGa₃: space group P4_2/mnm, 16 atoms in the primitive cell, 15.31 Å³ per atom, 7.27 g/cm³", "Neighbours: Co has 8 Ga (2 at 2.34, 2 at 2.35 and 4 at 2.46 Å) and 1 Co at 2.70 Å. Ga1 has 2 Co at 2.34 Å (180° apart) and 8 Ga (4 at 2.83 and 4 at 2.86 Å). Ga2 has 3 Co (1 at 2.35 and 2 at 2.46 Å) and 5 Ga (1 at 2.66, 2 at 2.83 and 2 at 2.86 Å).", "Formation energy: −0.273 eV per atom, from ferromagnetic hcp Co (space group P6_3/mmc) and α-Ga (space group Cmce).", "Magnetism: no moments. No lower state came from starting with parallel or opposed spins.", "Band gap (vdW-DF-cx): none, as the valence and conduction bands overlap, by at least 0.68 eV. The density of states at the Fermi level, averaged over about 0.1 eV, is 0.21 per eV per atom."]}, "run_times": {"this_calculation": ["VASP, vdW-DF-cx single point, 12 runs: from 63 s (16 atoms, 150 k-points, light settings) to 9.0 min (32 atoms, 4×4×4 k-mesh, spin-polarised, light settings) on 32 vCPUs, summing to 41 min.", "The learned potential PET-OMat, finite-difference Hessian to precondition DFT's relaxation, 2 runs (16 atoms): 8 to 11 s each on 4 vCPUs (AMD EPYC).", "VASP, vdW-DF-cx relaxation, 2 runs (16 atoms, 4 steps): 4.6 min (5×5×5 k-mesh) and 4.7 min (200 k-points) on 32 vCPUs (AMD EPYC).", "VASP, vdW-DF-cx single point with band energies (16 atoms, 192 k-points, bands at 255 k-points): 9.9 min on 32 vCPUs (Intel Xeon).", "Together these used 32 vCPU-hours."]}}